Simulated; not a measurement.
{"formula": "CaY5In6", "space_group": "Immm", "property": "electric field gradients and quadrupole couplings", "method": {"name": "r²SCAN", "program": "dft", "known_error": "In our tests on 74 crystals, 83 quadrupole couplings of various elements lay typically 10% from the measured ones, and within 25% four times in five, though small ones can be far off."}, "notes": ["The gradients are for atoms at rest. Vzz is the tensor's principal value of largest size. A coupling is the size of eQVzz/h, for the isotope's tabulated quadrupole moment Q (Stone, IAEA, INDC(NDS)-0833, 2021). A site's number counts its element's sites in the structure's order.", "Spin–orbit coupling is left out, which can move the gradients at and beside In. In our tests it moved some heavy elements' by next to nothing, and Bi's in Bi₂Se₃ by over half."], "caution": "Some of these results are doubtful; see the notes after them.", "values": {"sites": {"Ca": {"Vzz_1e21_V_per_m2": -0.43, "asymmetry": 0.7, "isotope": "43Ca", "quadrupole_coupling_size_MHz": 0.429, "highest_NQR_line_MHz": 0.087}, "Y1": {"Vzz_1e21_V_per_m2": 3.08, "asymmetry": 0.12}, "Y2": {"Vzz_1e21_V_per_m2": 0.57, "asymmetry": 0.62}, "Y3": {"Vzz_1e21_V_per_m2": -1.7, "asymmetry": 0.11}, "In1": {"Vzz_1e21_V_per_m2": 2.33, "asymmetry": 0.61, "Vzz_axis": "along a", "isotope": "115In", "quadrupole_coupling_size_MHz": 43.5, "highest_NQR_line_MHz": 7.03}, "In2": {"Vzz_1e21_V_per_m2": 2.1, "asymmetry": 0.08, "Vzz_axis": "along its bonds to Ca and Y", "isotope": "115In", "quadrupole_coupling_size_MHz": 39.1, "highest_NQR_line_MHz": 6.52}}}, "structure": {"cell": {"a": 5.312, "b": 7.552, "c": 15.962}, "sites": [["Ca", "2a", 0, 0, 0], ["Y", "2d", 0.5, 0, 0.5], ["Y", "4i", 0, 0, 0.3315], ["Y", "4j", 0.5, 0, 0.162], ["In", "4h", 0, 0.243, 0.5], ["In", "8l", 0, 0.2535, 0.168]], "relaxed_in": "r²SCAN", "starting_structure": "a calculated one from the Alexandria database"}, "ground_state": {"method": "r²SCAN", "program": "dft", "energy_above_hull_meV_per_atom": 15, "magnetic_order": "none"}, "notes_on_the_results": {"notes": ["At In1, a coarser mesh of k-points changes the gradient by 7%.", "At In2, a coarser mesh of k-points changes the gradient by 5%.", "By Löwdin's projections, In1's p orbital along the axis of Vzz holds 0.78 electrons, and the two across it 0.80 each on average; In2's p orbital along the axis of Vzz holds 0.78 electrons, and the two across it 0.79 each on average. These counts move charge from anions to cations, so they compare only between sites with like neighbours, and to about 0.03 electron. In our tests an imbalance of under 0.2 electron followed the gradient poorly.", "At Ca, Y1, Y2 and Y3, a coarser mesh of k-points may change the gradient by up to a quarter, or by 0.04 × 10²¹ V/m² where it is small."]}, "run_times": {"this_property": ["r²SCAN single point with electric field gradients, 2 runs (12 atoms): 11 s (320 k-points) and 14 s (576 k-points) on 16 vCPUs (AMD EPYC).", "r²SCAN single point (12 atoms, 320 k-points): 17 s on 16 vCPUs (AMD EPYC).", "Together these used 11 vCPU-minutes."]}}